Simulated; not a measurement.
{"formula": "Ge2.222Si0.778N4", "space_group": "P6_3/m", "property": "random alloy", "of": {"alloy": "(Ge1-xSix)3N4", "x": 0.259}, "method": {"name": "r²SCAN on a special quasirandom cell of 126 atoms, at 0 K and without the entropy of mixing; the gap is HSE06's without spin–orbit coupling, self-consistent on one k-point, plus what a dense mesh adds in the end members, and with degenerate band edges averaged", "program": "The DFT code, and icet 4.0 for the arrangement", "known_error": "In our tests on crystals other than halides to which it gave 4 to 6 eV, HSE06 missed 14 measured band gaps by 0.4 eV on average, nearly always too narrow, and 28 edges of absorption by as much, either way; in 15 alloys, mostly of tetrahedral semiconductors, its bowing was 0.2 eV off on average."}, "notes": ["The distances are means over each shared site's 4 nearest atoms.", "The formation energy is relative to diamond Ge, diamond Si and N₂ molecules."], "caution": "Some of these results are doubtful; see the notes after them.", "structure": {"cell": {"a": 7.928, "c": 3.033}, "sites": [[{"Ge": 0.741, "Si": 0.259}, "6h", 0.1725, 0.4062, 0.25], ["N", "2c", "1/3", "2/3", 0.25], ["N", "6h", 0.3304, 0.3016, 0.25]], "relaxed_in": "r²SCAN", "starting_structure": "one between the relaxed Ge3N4 and Si3N4, both begun in the structure of Ge3N4, which is a calculated one from the Materials Project"}, "values": {"band_gap_eV": 4.32, "band_gap_with_spin_orbit_eV": 4.32, "gap_type": null, "valence_top_at": "Γ", "conduction_bottom_at": "Γ", "end_members_gaps_in_this_structure_eV": {"Ge3N4": 3.7, "Si3N4": 5.77}, "mixing_energy_meV_per_atom": 5.3, "interaction_parameter_eV_per_shared_site": 0.064, "formation_energy_eV_per_atom": -0.449, "density_g_per_cm3": 4.81, "volume_Å3_per_atom": 11.79, "volume_above_vegards_law_percent": -0.1, "mean_nearest_neighbour_distances_Å": {"Ge–N": 1.83, "Si–N": 1.74}}, "ground_state": {"method": "r²SCAN", "program": "dft", "energy_above_hull_meV_per_atom": 5}, "notes_on_the_results": {"notes": ["The direct and indirect gaps are too close to tell which is the smaller.", "The bowing is of the gap at Γ, which is 3.70 eV in Ge3N4 and 6.01 in Si3N4.", "The structure is the supercell's average, in Ge3N4's symmetry, and the atoms lie up to 0.13 Å from its sites. A learned potential took the relaxation's first steps, and DFT finished it."]}, "run_times": {"this_property": ["r²SCAN single point, 2 runs (14 atoms): 8 s (72 k-points, spin-polarised) and 11 s (300 k-points) on 4 vCPUs (AMD EPYC).", "r²SCAN relaxation (14 atoms, 72 k-points, 4 steps): 9 s on 4 vCPUs (AMD EPYC).", "r²SCAN single point with band energies, 2 runs (14 atoms, 72 k-points): 7 s (bands at 3 k-points) and 12 s (bands at 67 k-points) on 4 vCPUs (AMD EPYC).", "The learned potential PET-MAD, first guess at the structure, which DFT may not use (14 atoms): 14 s on 4 vCPUs (AMD EPYC).", "r²SCAN single point, 4 runs (14 atoms): from 8 s (72 k-points, spin-polarised) to 11 s (72 k-points) on 4 vCPUs (AMD EPYC), summing to 37 s.", "r²SCAN relaxation (14 atoms, 72 k-points, 4 steps): 9 s on 4 vCPUs (AMD EPYC).", "r²SCAN relaxation (126 atoms, 2×2×2 k-mesh, 4 steps): 56 s on 16 vCPUs (AMD EPYC).", "r²SCAN single point with band energies, 4 runs (14 atoms): from 5 s (9 k-points, bands at 4 k-points) to 12 s (72 k-points, bands at 65 k-points) on 4 vCPUs (AMD EPYC), summing to 29 s.", "r²SCAN single point with band energies (126 atoms, 1 k-point, bands at 2 k-points): 21 s on 16 vCPUs (Intel Xeon).", "The learned potential PET-MAD, relaxations of the shaken end members, with the choice of their supercell (126 atoms): 65 s on 4 vCPUs (AMD EPYC).", "HSE06 single point with band energies, 4 runs (14 atoms, bands at 4 k-points): from 12 s (63 k-points) to 37 s (9 k-points) on 16 vCPUs (AMD EPYC), summing to 85 s.", "icet and the learned potential PET-MAD, search for a special quasirandom structure, and its relaxation to start DFT from (126 atoms): 72 s on 4 vCPUs (AMD EPYC).", "r²SCAN+SOC single point with band energies, 2 runs (14 atoms, 9 k-points, bands at 4 k-points): 9 to 12 s each on 4 vCPUs (AMD EPYC).", "HSE06 single point with unfolded bands (126 atoms, 1 k-point, bands at 2 k-points): 22 min on 16 vCPUs (AMD EPYC).", "Together these used 6.8 vCPU-hours.", "Its runs, timed or not, include those on its pure end members."]}}